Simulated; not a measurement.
{"formula": "LaInO3", "space_group": "Pnma", "property": "self-trapping of a carrier as a small polaron", "of": {"carrier": "electron"}, "method": {"name": "r²SCAN supercell at one k-point, searched from several distortions in PBEsol, with the carrier's self-interaction avoided by taking its energy from an orbital of the distorted, neutral cell and its forces from a run with a twentieth of it", "program": "VASP 6.6.1, with our DFT code for the permittivities", "known_error": "In 34 cases in oxides and halides, of which only three were free holes, it agreed with measurement on whether a carrier traps itself."}, "notes": ["A starting distortion around a single atom was calculated for In and La, and for no other element.", "The remaining notes are on the crystal's structure and ground state.", "The gap in r²SCAN is typically 20 to 30% too narrow, by our tests."], "caution": "The crystal's structure or ground state is in some doubt; see the notes after the results.", "values": {"trapping_energy_eV": 0.0}, "structure": {"cell": {"a": 5.95, "b": 8.251, "c": 5.735}, "sites": [["La", "4c", 0.0533, 0.25, 0.4845], ["In", "4a", 0, 0, 0], ["O", "4c", 0.4552, 0.25, 0.6129], ["O", "8d", 0.1983, 0.5597, 0.696]], "relaxed_in": "r²SCAN", "starting_structure": "a measured one from the Crystallography Open Database"}, "ground_state": {"method": "r²SCAN", "program": "our DFT code", "energy_above_hull_meV_per_atom": 0, "magnetic_order": "none"}, "notes_on_the_results": {"notes": ["The supercell has 80 atoms, and its images lie 11.5 Å apart. In that cell, at one mean-value k-point, away from Γ, VASP relaxed three starting distortions with PBEsol, in which none bound the electron, and then the likeliest of them with r²SCAN. In r²SCAN, at that k-point, the undistorted cell's lowest empty orbital is 52% on In, 40% on O and 8% on La, counting only what lies within spheres about the atoms, which would miss much of it if it is s-like.", "No self-trapped electron was found. From the likeliest starting structure it spread too far to count as localised in both functionals, even when the forces that it exerts on the atoms were artificially increased. So the trapping energy is given as 0. A large polaron, wider than the cell, isn't ruled out.", "The remaining notes are on the crystal's structure and ground state.", "Only estimates put some other structures of this formula higher, so one may still be lower. They rest partly on a stored DFT result in our DFT code's r²SCAN, and partly on structures that a learned potential relaxed, and DFT didn't."]}, "run_times": {"this_property": ["Our DFT code, r²SCAN single point (20 atoms, 36 k-points): 11 s on 4 vCPUs (Intel Xeon 6975P-C).", "Our DFT code, r²SCAN DFPT Γ-point phonons, permittivity and Born charges with their ground state (20 atoms, 36 k-points, further k-points of its own for the field's response): 1.9 min on 4 vCPUs (AMD EPYC 9R45).", "pydefect, finite-size charge corrections: 2 s on 4 vCPUs (AMD EPYC)."]}}